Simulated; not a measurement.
{"formula": "Ag2F3", "space_group": "C2/c", "property": "band gap", "method": {"name": "HSE06, without phonons or spin–orbit coupling", "program": "dft", "known_error": "We have no test on such magnets, and in our tests on 44 magnetic insulators of 3d metals HSE06 missed the measured gap by 0.7 eV on average."}, "notes": ["Whether the gap is direct is judged in the zone of the magnetic cell, which is twice as large as the crystal's primitive cell and folds its bands.", "The remaining notes are on the crystal's structure and ground state.", "r²SCAN can choose the wrong magnetic order, or give one to a crystal that really has none."], "caution": "The crystal's structure or ground state is in some doubt; see the notes after the results.", "structure": {"cell": {"a": 9.516, "b": 6.348, "c": 5.75, "beta": 122.71}, "sites": [["Ag", "4c", 0.25, 0.25, 0], ["Ag", "4e", 0, 0.2432, 0.25], ["F", "4e", 0, 0.864, 0.25], ["F", "8f", 0.2056, 0.4061, 0.6472]], "relaxed_in": "r²SCAN", "starting_structure": "a calculated one from the Open Quantum Materials Database"}, "values": {"band_gap_eV": 2.26, "gap_type": "indirect", "least_direct_gap_eV": 2.35, "sizes_of_the_largest_moments_within_atomic_spheres_μB": {"Ag": 0.59, "F": 0.1}}, "ground_state": {"method": "r²SCAN", "program": "dft", "energy_above_hull_meV_per_atom": 18, "band_gap_eV": 0.6, "magnetic_order": "antiferromagnetic", "kind_of_order_is_decided_in_this_method": false}, "notes_on_the_results": {"notes": ["The remaining notes are on the crystal's structure and ground state.", "The crystal's relaxation began in space group R-3c with 10 atoms in the primitive cell, and didn't keep that symmetry.", "The magnetic order is undecided, since the states that were compared may fill their orbitals differently.", "Against the structure on which the magnetic orders were first compared, the lowest one's relaxation strains the crystal by up to 4.6% and shifts atoms by up to 0.24 Å."]}, "run_times": {"this_property": ["HSE06 single point with band energies (20 atoms, 30 k-points, bands at 9 k-points, spin-polarised): 68 s on 16 vCPUs (AMD EPYC)."]}}